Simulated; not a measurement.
{"formula": "CaPdAs", "space_group": "Pnma", "property": "band gap", "method": {"name": "HSE06, without phonons or spin–orbit coupling, but for the values that name the coupling", "program": "dft", "known_error": "In our tests on nine compounds of Pd, Pt or Ir without moments, none an oxide, fluoride or chloride, HSE06 missed the measured gap by 0.3 eV on average, either way."}, "notes": ["HSE06's band edges were sought on its k-mesh, at points where the ground state's bands lie at or near their edges, and where its own levels pointed to a narrower gap. So a place that symmetry doesn't fix is usually taken from those bands, and is only rough.", "Coordinates of k are in the reciprocal axes of the conventional cell."], "structure": {"cell": {"a": 7.166, "b": 8.644, "c": 16.674}, "sites": [["Ca", "8d", 0.234, 0.0082, 0.1882], ["Ca", "8d", 0.2487, 0.0205, 0.4385], ["Pd", "4c", 0.3917, 0.25, 0.3079], ["Pd", "4c", 0.3948, 0.25, 0.8328], ["Pd", "4c", 0.4055, 0.25, 0.039], ["Pd", "4c", 0.4836, 0.25, 0.5704], ["As", "4c", 0.0502, 0.25, 0.3223], ["As", "4c", 0.0714, 0.25, 0.7905], ["As", "4c", 0.0763, 0.25, 0.0706], ["As", "4c", 0.1409, 0.25, 0.5664]], "relaxed_in": "r²SCAN", "starting_structure": "a calculated one from the Materials Project"}, "values": {"band_gap_eV": 0.46, "gap_type": "indirect", "valence_top_at": "near k = (0.31, 0, 0)", "conduction_bottom_at": "zone-boundary point k = (0.5, 0, 0.5)", "least_direct_gap_eV": 0.68, "least_direct_gap_at": "near k = (0.33, 0, 0.3)", "band_gap_with_spin_orbit_eV": 0.45}, "ground_state": {"method": "r²SCAN", "program": "dft", "energy_above_hull_meV_per_atom": 0, "band_gap_eV": 0.24, "magnetic_order": "none"}, "notes_on_the_results": {"notes": ["At their nearest, the two edges' k-points lie 0.25 Å⁻¹ apart.", "The gap with spin–orbit coupling is HSE06's, less the 0.01 eV that the coupling takes from the gap in r²SCAN on this structure."]}, "run_times": {"this_property": ["HSE06 single point with band energies, 3 runs (48 atoms, 6 k-points): from 2.1 min (bands at 15 k-points) to 3.0 min (bands at 9 k-points) on 32 vCPUs (AMD EPYC), summing to 7.2 min.", "r²SCAN+SOC single point with band energies (48 atoms, 18 k-points, with a search for the band edges over many further k-points): 2.9 min on 16 vCPUs (AMD EPYC).", "Together these used 4.6 vCPU-hours.", "Of these, the runs added for a study of the band edges with spin–orbit coupling (methods run: r²SCAN+SOC) used 47 vCPU-minutes.", "A calculation may also rest on runs that weren't added for it."]}}